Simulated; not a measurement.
{"step": "Mo(NH2)F2* → MoF2* + NH2*", "face": "β-Mo₂N(001)", "about": "Part of a network of reactions for the thermal atomic layer deposition of Mo2N on itself. The slab was cut from the crystal at rev-vdW-DF2's lattice (a = 4.244, c = 7.987 Å), and is 10.3 Å thick, with its lowest 67% of atoms held and Mo and N outermost. In rev-vdW-DF2 it had the lowest surface energy of 12 endings with the film's own formula, of 8 low-index faces that aren't polar, each in its smallest cell. In rev-vdW-DF2's tests of this slab with Cl, CO and an adatom, a finer k-mesh than the energies' moved an energy of adsorption by up to 0.03 eV (1.3%), a wider cell (where the site was the same) by 0.01 eV (0.4%), and more held layers by 0.01 eV (0.6%), where the percentages are of those energies' mean size. In rev-vdW-DF2 3.5% of the bulk crystal's phonon modes are imaginary, down to 125i cm⁻¹, so it may distort, though this slab didn't. By that functional's static energies this ending would take up more N wherever the film is stable, so a lone fragment here binds to a face that would probably be partly covered. Vibrations are taken on a rigid slab, so by the reduced mass the stretch of a bond to one of its N, other than H's, can be a quarter or more too low. The film is taken to be this form of the crystal, though it may grow in another, or be amorphous.", "method": "Plane-wave PAW DFT in our DFT code. rev-vdW-DF2 made the structures and vibrations, from starts that learned potentials proposed, and r²SCAN+rVV10, optB88-vdW and RPBE are single points on those structures. optB88-vdW is close kin to rev-vdW-DF2, so their agreement shows little, and RPBE has no dispersion, so it binds large fragments too weakly. A star marks what is adsorbed. Each fragment is alone in its cell on a clean face, where a film that grows is crowded and rough. Energies are electronic, with no zero-point energy unless they say so. The slab is Mo72N36, with its lowest 72 atoms held, in a cell of 1.08 nm² by 27.5 Å, with a dipole correction. Its k-mesh is 2×2 shifted for structures and 3×3 shifted for energies, which are extrapolated from a Gaussian smearing of 0.2 eV. Each energy had a search for lower electronic states. rev-vdW-DF2's also tested for a magnet, and the other methods have spin only where it found one. Wavenumbers are with the slab held still, so by the reduced mass the stretch of a bond to one of its atoms is too low, by up to about half where that atom is much the lighter. Reactants and products are each at their lowest found, and apart, from runs that aren't among those timed here. Atoms count as bonded within 1.22 times the sum of their covalent radii plus 0.1 Å, and hollows of different stacking aren't told apart.", "search": "The learned potential PET-MAD began 18 scans and 40 guesses with the bonds half made, and refined the lowest, which it also tried at 24 other places. Another learned potential climbed from 32 copies of the lowest tops. DFT tried 3 of the lowest paths, and a lower one may exist. Moves between sites and conformers are taken to be faster than the step. One calculator jumped between all these structures, which is the likely cause of any warning on its trajectory's energy.", "known_errors": ["Against 15 barriers of small molecules on Ru, Rh, Ir and NiAl, derived from measurements (three are those of functionals that match molecular beams, one of them RPBE), the mean absolute error was 0.41 eV (46% of the mean size) in rev-vdW-DF2, 0.50 (55%) in r²SCAN+rVV10, 0.35 (39%) in optB88-vdW and 0.16 (18%) in RPBE. On average rev-vdW-DF2 put the 7 from the gas 0.56 eV (77%) too low, the 5 splittings on the surface 0.29 eV (31%) too low and the 3 recombinations 0.28 eV (22%) too high. In rev-vdW-DF2, 29 differences between them of over 0.2 eV (0.87 on average) were 58% off, and 86% had the right sign. So rev-vdW-DF2 missed our pass mark (0.2 eV and 25%, with differences under 50% off and 85% right in sign). RPBE met it. Trends between faces are barely tested. No measured case had a halogen, a precursor or a large ligand, or was on Mo or a silicide.", "In all 26 whole reactions that were checked against tabulated enthalpies (of metal halides, carbonyls and RuO₄), all four methods put the way from the gaseous precursor to the film too far uphill, by a mean 1.6 to 1.9 eV a molecule (47% to 57% of the mean size). Their spread doesn't show this error, and how it's shared among the steps is unknown.", "A random 162 steps were searched again on PET-MAD alone, about three times as hard and from another seed. In rev-vdW-DF2 its top was over 0.1 eV lower (about 14% of a typical barrier) in 24, and that much higher in 11. Only 10 of the lower ones were converged saddles that lead to the products, and those were at most 0.5 eV lower.", "As a test of the program alone, VASP made r²SCAN+rVV10 single points on the same structures for 1099 steps of smaller fragments without spin. Its barriers differed from our DFT code's by a mean 0.004 eV (0.6% of their mean size), and by at most 0.03."], "outcome": "The top is a saddle that was converged on DFT's forces, with a negative curvature along its mode. DFT relaxations from its two sides gave the structures before and after it. Those could stop at 0.05 eV/Å, so either may be a shelf and no true minimum.", "top_above_the_reactants_eV": {"rev-vdW-DF2": 0.83, "r²SCAN+rVV10": 0.88, "optB88-vdW": 0.73, "RPBE": 0.9, "range": "0.17 eV, 20% of their mean size (0.15 eV without RPBE)"}, "reaction_energy_eV": {"rev-vdW-DF2": 0.3, "r²SCAN+rVV10": 0.36, "optB88-vdW": 0.21, "RPBE": 0.42, "range": "0.21 eV, 65% of their mean size (0.15 eV without RPBE)", "signs": "agree"}, "rates": {"about": "By transition-state theory, at kT/h over the highest in free energy of the top and the two sides, with no tunnelling, diffusion or count of equivalent paths. Where two fragments meet, a constant is per site, and is to be multiplied by both coverages. The adsorbate's atoms vibrate harmonically on a rigid slab, with imaginary modes and those under 50 cm⁻¹ raised to that, which understates the entropy of what is loosely bound.", "°C": [200, 300, 400], "forward": {"rev-vdW-DF2_zero_point_change_to_the_top_eV": -0.05, "rev-vdW-DF2_prefactor_over_the_top_at_300_°C_per_s": "3.9e+12", "log10_rate_constant_per_s": {"rev-vdW-DF2": [4.2, 5.7, 6.8], "r²SCAN+rVV10": [3.7, 5.3, 6.4], "optB88-vdW": [5.2, 6.6, 7.5], "RPBE": [3.5, 5.1, 6.3], "range": [1.7, 1.5, 1.2], "range_without_RPBE": [1.5, 1.3, 1.1]}}, "backward": {"rev-vdW-DF2_zero_point_change_to_the_top_eV": -0.04, "rev-vdW-DF2_prefactor_over_the_top_at_300_°C_per_s": "7.9e+12", "log10_rate_constant_per_s": {"rev-vdW-DF2": [7.6, 8.6, 9.2], "r²SCAN+rVV10": [7.7, 8.7, 9.3], "optB88-vdW": [7.7, 8.6, 9.3], "RPBE": [8.1, 9.0, 9.6], "range": [0.5, 0.4, 0.4], "range_without_RPBE": [0.1, 0.1, 0.1]}}}, "in_rev-vdW-DF2": {"apart": {"Mo(NH2)F2*": "Mo to 4 Mo; F to 1 Mo; N to 1 Mo", "MoF2*": "Mo to 4 Mo; F to 1 Mo (×2)", "NH2*": "N to 2 Mo"}, "along_the_path": {"before": {"eV_against_the_top_on_the_structures_mesh": -0.47, "parting_Mo1–N4_Å": 2.21, "bonded": "Mo to 4 Mo; F to 1 Mo (×2); N to 1 Mo"}, "top": {"eV_against_the_top_on_the_structures_mesh": 0.0, "parting_Mo1–N4_Å": 3.17, "bonded": "Mo to 4 Mo; F to 1 Mo (×2); N to 1 Mo"}, "after": {"eV_against_the_top_on_the_structures_mesh": -0.44, "parting_Mo1–N4_Å": 3.87, "bonded": "Mo to 4 Mo; F to 1 Mo (×2); N to 2 Mo"}}, "at_the_top": {"bonds_to_the_slab_Å": {"Mo1–Mo(s)": [2.31, 2.73, 2.77, 3.01], "F2–Mo(s)": [2.14], "F3–Mo(s)": [2.14], "N4–Mo(s)": [2.04]}, "own_bonds_Å": {"Mo1–F2": 2.02, "Mo1–F3": 2.03, "N4–H5": 1.02, "N4–H6": 1.02}, "bader_charge_e": -1.08, "bader_charges_e": {"Mo1": 0.76, "F2": -0.7, "F3": -0.7, "N4": -1.15, "H5": 0.36, "H6": 0.35}, "work_function_eV": {"clean": 4.15, "with_it": 3.93}, "d_band_centre_of_the_bonded_atoms_when_clean_eV": -0.3, "largest_move_of_a_slab_atom_Å": 0.29, "wavenumbers_cm-1": "151i 114 118 179 187 202 219 293 300 451 463 479 493 511 657 1484 3368 3471", "structure_Å": "Mo1 0.00 0.00 1.52; F2 -1.54 1.25 1.90; F3 1.24 -1.57 1.88; N4 -1.94 -2.49 1.69; H5 -1.18 -2.93 2.22; H6 -2.71 -2.24 2.32; Mo(s) 1.16 1.16 -0.10; Mo(s) -1.71 -1.77 -0.21; Mo(s) 1.25 -1.72 -0.26; Mo(s) -1.77 1.13 -0.23"}}, "run_times": ["a search for a fragment's poses with the learned potential PET-MAD (114 atoms): 653 s on 16 vCPUs (AMD EPYC).", "a search for a step's saddles with the learned potential PET-MAD (114 atoms): 719 s on 16 vCPUs (AMD EPYC).", "rev-vdW-DF2 search for a saddle and its ends in our DFT code, with the learned potential PET-MAD choosing the steps (114 atoms): 1,514 s on 16 vCPUs (AMD EPYC).", "rev-vdW-DF2 relaxation of a slab in our DFT code (108 atoms): 56 s on 16 vCPUs (AMD EPYC).", "rev-vdW-DF2 single point on a slab in our DFT code, with a search for lower electronic states, 3 runs (108 to 114 atoms): 31 to 1,487 s each on 16 vCPUs (AMD EPYC, Intel Xeon).", "r²SCAN+rVV10 single point on a slab in our DFT code, with a search for lower electronic states, 2 runs (108 to 114 atoms): 227 to 663 s each on 16 vCPUs (AMD EPYC, Intel Xeon).", "optB88-vdW single point on a slab in our DFT code, with a search for lower electronic states, 2 runs (108 to 114 atoms): 95 to 241 s each on 16 vCPUs (Intel Xeon).", "RPBE single point on a slab in our DFT code, with a search for lower electronic states, 2 runs (108 to 114 atoms): 66 to 122 s each on 16 vCPUs (AMD EPYC, Intel Xeon).", "searches for saddles and their ends with a learned potential, and not DFT (114 atoms): 18 s on one shared H100.", "rev-vdW-DF2 force constants of an adsorbate by finite differences in our DFT code (114 atoms): 1,033 s on 16 vCPUs (AMD EPYC)."]}